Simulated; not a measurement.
{"formula": "C2H5K2NO5S2", "space_group": "P2_1/c", "property": "relaxed structure and formation energy", "method": {"name": "r²SCAN+rVV10", "program": "dft", "known_error": "On molecular and organic crystals with hydrogen in our tests, none with a Hubbard U, it put 14 formation energies 0.1 eV per atom below their measured enthalpies, and made volumes 5% too small, on average. Its competing phases and elements may have used any of our builds. Put on one zero, their energies agreed within 0.13 meV per atom in nine of ten, but about one magnetic run in fifty ended in another state."}, "notes": ["The hull is built from a list of measured and predicted phases of these elements, in the same method. Most of those were relaxed by a learned potential and then loosely by DFT, which in a few left the potential's cell as it was.", "The formation energy leaves out zero-point energy, which matters with so much hydrogen, and in our tests those of compounds rich in N–H bonds lay 0.06 to 0.19 eV per atom below their measured enthalpies.", "An organic compound can lie far above the hull and still keep, since its bonds change only over high barriers.", "The groups are judged by their atoms' distances, and leave out bonds to metals.", "A label such as K1 counts that element's sites, in the structure's order.", "The formation energy is relative to bcc K, graphite, O₂ molecules, N₂ molecules, H₂ molecules and orthorhombic S₈.", "Our list of phases has no other structure of this formula, so none was compared.", "The gap in r²SCAN+rVV10 is typically 20 to 30% too narrow, by our tests."], "caution": "Some of these results are doubtful; see the notes after them.", "values": {"formation_energy_eV_per_atom": -1.075, "energy_above_hull_meV_per_atom": 79, "cohesive_energy_eV_per_atom": 4.26, "band_gap_eV": 4.65, "gap_is_direct": false, "least_direct_gap_eV": 4.7, "density_g_per_cm3": 2.12, "volume_Å3_per_atom": 12.23, "magnetic_order": "none", "covalent_groups_of_non_metals_per_formula_unit": {"C2H5NO2": 1, "S2O3": 1}, "dimensions_of_bonding": 3, "is_polar": false, "nearest_neighbours_Å": {"N–H": 1.03, "C–H": 1.09, "C–O": 1.25, "O–S": 1.48, "S–S": 2.02, "K–O": 2.56}, "neighbours": {"K1": "4 O at 2.66 to 2.88 Å and 5 S (2 at 3.13 to 3.16 and 3 at 3.55 to 3.70 Å)", "K2": "8 O at 2.56 to 3.11 Å", "C1": "2 O at 1.25 and 1.26 Å (125° apart) and 1 C at 1.52 Å", "C2": "2 H at 1.09 Å (110° apart), 1 N at 1.48 Å and 1 C at 1.52 Å (N–C–C 112°)", "O1 and O2": "1 C at 1.25 to 1.26 Å and 2 K at 2.56 to 2.70 Å", "O3 and O4": "1 S at 1.48 Å and 3 K at 2.74 to 3.11 Å", "O5": "1 S at 1.49 Å and 2 K at 2.85 and 2.88 Å", "N": "3 H (2 at 1.03 and 1 at 1.04 Å) and 1 C at 1.48 Å", "H1": "1 N at 1.04 Å, facing 1 O at 1.90 Å (N–H···O 159°)", "H2 and H3": "1 N at 1.03 Å, facing 1 O at 2.00 to 2.13 Å (N–H···O 152 to 163°)", "H4 and H5": "1 C at 1.09 Å", "S1": "1 S at 2.02 Å and 3 K (1 at 3.13, 1 at 3.16 and 1 at 3.70 Å)", "S2": "3 O (2 at 1.48 and 1 at 1.49 Å) and 1 S at 2.02 Å"}, "shortest_distances_of_other_pairs_Å": {"K–C": 3.37, "K–N": 3.66, "K–K": 3.78}, "lowest_mixture_of_other_formulas": [{"formula": "K2SO4", "space_group": "Pnma", "share_of_atoms": 0.412, "formation_energy_eV_per_atom": -2.098, "structure_is_from": "the Materials Project"}, {"formula": "(NH4)2CO3·H2O", "space_group": "Pnma", "share_of_atoms": 0.167, "formation_energy_eV_per_atom": -0.855, "structure_is_from": "OQMD"}, {"formula": "(NH4)2S5", "space_group": "P2_1/c", "share_of_atoms": 0.147, "formation_energy_eV_per_atom": -0.3, "structure_is_from": "the Materials Project"}, {"formula": "(NH4)2S", "space_group": "Fm-3m", "share_of_atoms": 0.108, "formation_energy_eV_per_atom": -0.377, "structure_is_from": "OQMD"}, {"formula": "C", "share_of_atoms": 0.108}, {"formula": "H2O", "space_group": "R-3", "share_of_atoms": 0.059, "formation_energy_eV_per_atom": -1.067, "structure_is_from": "the Materials Project"}], "energy_above_that_mixture_meV_per_atom": 79}, "measured": ["Measured at an unlisted temperature: a = 5.630 Å, b = 20.244 Å, c = 7.762 Å and β = 94.33° (Acta Crystallographica C, 2006; COD 2014332). The relaxed volume is 5.7% smaller. In the measured cell, the relaxed fractional coordinates put every atom but H within 0.26 Å of its measured place, and every H within 0.39 Å. A measured place of H is often rough, above all where it was found with X-rays, which hardly see H and put it too near the atom that it is bonded to.", "Measured: volume 12.97 Å³/atom (293 K, diffraction)."], "structure": {"cell": {"a": 5.63, "b": 19.785, "c": 7.506, "beta": 95.86}, "sites": [["K", "4e", 0.0884, 0.0537, 0.2462], ["K", "4e", 0.1239, 0.2379, 0.4958], ["C", "4e", 0.235, 0.1062, 0.8446], ["C", "4e", 0.4961, 0.0864, 0.8746], ["O", "4e", 0.0865, 0.0641, 0.8931], ["O", "4e", 0.1839, 0.1622, 0.7736], ["O", "4e", 0.1832, 0.6712, 0.279], ["O", "4e", 0.381, 0.1711, 0.2118], ["O", "4e", 0.3755, 0.7117, 0.0239], ["N", "4e", 0.346, 0.6429, 0.666], ["H", "4e", 0.1716, 0.6252, 0.6537], ["H", "4e", 0.3606, 0.6828, 0.58], ["H", "4e", 0.3854, 0.6603, 0.7951], ["H", "4e", 0.4571, 0.5707, 0.487], ["H", "4e", 0.4751, 0.5445, 0.7154], ["S", "4e", 0.3838, 0.5682, 0.0713], ["S", "4e", 0.3907, 0.6627, 0.1749]], "relaxed_in": "r²SCAN+rVV10", "before_relaxation": {"source": "a measured one from the Crystallography Open Database", "space_group": "P2_1/c", "cell": {"a": 5.63, "b": 20.244, "c": 7.762, "beta": 94.33}, "sites": [["K", "4e", 0.0709, 0.0566, 0.2321], ["K", "4e", 0.0956, 0.2395, 0.5075], ["C", "4e", 0.2112, 0.107, 0.8381], ["C", "4e", 0.4753, 0.0907, 0.8568], ["O", "4e", 0.0732, 0.0633, 0.8846], ["O", "4e", 0.1497, 0.1624, 0.7791], ["O", "4e", 0.2033, 0.6731, 0.2848], ["O", "4e", 0.3648, 0.1716, 0.2042], ["O", "4e", 0.4068, 0.7122, 0.0425], ["N", "4e", 0.3771, 0.6478, 0.6873], ["H", "4e", 0.227, 0.6328, 0.677], ["H", "4e", 0.397, 0.6791, 0.619], ["H", "4e", 0.41, 0.6596, 0.803], ["H", "4e", 0.482, 0.5764, 0.527], ["H", "4e", 0.492, 0.5578, 0.716], ["S", "4e", 0.4064, 0.5728, 0.0842], ["S", "4e", 0.4135, 0.6641, 0.1862]]}}, "notes_on_the_results": {"notes": ["DFT reaches this structure both by itself and after a learned potential has taken the relaxation's first steps. No distortion of lower symmetry was looked for, except any that an order of spins or orbitals brings, so the crystal may be unstable against one.", "Its volume ends 6% smaller than in the measured structure from which it began.", "No moments survive from a start with parallel spins.", "The band gap is indirect, from the zone-boundary point k = (0.5, 0, 0) to Γ. The least direct gap lies at Γ. Here k is in the reciprocal axes of the conventional cell."]}, "run_times": {"relaxation_and_ground_state": ["The learned potential PET-MAD, first guess at the structure, which DFT may not use (68 atoms): 28 s on 4 vCPUs (AMD EPYC).", "r²SCAN+rVV10 single point, 3 runs (68 atoms): from 15 s (12 k-points, spin-polarised) to 22 s (48 k-points) on 16 vCPUs (AMD EPYC), summing to 56 s.", "r²SCAN+rVV10 relaxation, 2 runs (68 atoms): 29 s (10 k-points, 11 steps) and 40 s (12 k-points, 14 steps) on 16 vCPUs (AMD EPYC).", "r²SCAN+rVV10 single point with band energies, 2 runs (68 atoms, 12 k-points): 21 s (bands at 20 k-points) and 43 s (bands at 44 k-points) on 16 vCPUs (AMD EPYC).", "Together these used 52 vCPU-minutes."]}}